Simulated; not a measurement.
{"formula": "C20H28N2O4", "space_group": "P-1", "property": "relaxed structure and formation energy", "method": {"name": "r²SCAN+rVV10", "program": "dft", "known_error": "On molecular and organic crystals with hydrogen in our tests, none with a Hubbard U, it put 14 formation energies 0.1 eV per atom below their measured enthalpies, and made volumes 5% too small, on average. Its competing phases and elements may have used any of our builds. Put on one zero, their energies agreed within 0.13 meV per atom in nine of ten, but about one magnetic run in fifty ended in another state."}, "notes": ["The hull is built from a list of measured and predicted phases of these elements, in the same method. Most of those were relaxed by a learned potential and then loosely by DFT, which in a few left the potential's cell as it was.", "The formation energy leaves out zero-point energy, which matters with so much hydrogen, and in our tests those of compounds rich in N–H bonds lay 0.06 to 0.19 eV per atom below their measured enthalpies.", "The cohesive energy is relative to free atoms, and not to free molecules.", "An organic compound can lie far above the hull and still keep, since its bonds change only over high barriers.", "The groups are judged by their atoms' distances, and leave out bonds to metals.", "A label such as C1 counts that element's sites, in the structure's order.", "The formation energy is relative to graphite, H₂ molecules, O₂ molecules and N₂ molecules.", "Our list of phases has no other structure of this formula, so none was compared.", "In a crystal of molecules, the gap in r²SCAN+rVV10 was typically 35 to 45% narrower than by G₀W₀ in our tests."], "structure": {"cell": {"a": 4.871, "b": 5.645, "c": 16.38, "alpha": 94.31, "beta": 88.6, "gamma": 96.63}, "sites": [["C", "2i", 0.0105, 0.2015, 0.2121], ["C", "2i", 0.0582, 0.409, 0.1761], ["C", "2i", 0.0854, 0.5864, 0.578], ["C", "2i", 0.0935, 0.2936, 0.4644], ["C", "2i", 0.0904, 0.2974, 0.9112], ["C", "2i", 0.1403, 0.5021, 0.8739], ["C", "2i", 0.1813, 0.378, 0.5428], ["C", "2i", 0.2093, 0.1085, 0.2648], ["C", "2i", 0.2884, 0.1991, 0.9633], ["C", "2i", 0.3845, 0.2466, 0.5838], ["H", "2i", 0.1102, 0.8072, 0.0974], ["H", "2i", 0.1518, 0.6591, 0.6383], ["H", "2i", 0.1876, 0.9059, 0.7955], ["H", "2i", 0.1667, 0.1328, 0.4352], ["H", "2i", 0.318, 0.0154, 0.9416], ["H", "2i", 0.2557, 0.5181, 0.185], ["H", "2i", 0.2096, 0.234, 0.7002], ["H", "2i", 0.3407, 0.6088, 0.8805], ["H", "2i", 0.2093, 0.191, 0.0264], ["H", "2i", 0.4537, 0.4772, 0.691], ["H", "2i", 0.3325, 0.0538, 0.5721], ["H", "2i", 0.4073, 0.7078, 0.441], ["H", "2i", 0.4404, 0.7942, 0.3069], ["H", "2i", 0.4893, 0.3071, 0.9646], ["O", "2i", 0.1371, 0.9011, 0.29], ["O", "2i", 0.4361, 0.2283, 0.2828], ["N", "2i", 0.3984, 0.2964, 0.6737]], "relaxed_in": "r²SCAN+rVV10", "before_relaxation": {"source": "a measured one from the Crystallography Open Database", "space_group": "P-1", "cell": {"a": 4.988, "b": 5.68, "c": 16.997, "alpha": 93.39, "beta": 90.03, "gamma": 96.11}, "sites": [["C", "2i", 0.0198, 0.212, 0.2185], ["C", "2i", 0.0631, 0.4122, 0.181], ["C", "2i", 0.0859, 0.5886, 0.5743], ["C", "2i", 0.0913, 0.2957, 0.4684], ["C", "2i", 0.0917, 0.3001, 0.9066], ["C", "2i", 0.1346, 0.4977, 0.8691], ["C", "2i", 0.1787, 0.3812, 0.5431], ["C", "2i", 0.2173, 0.1189, 0.2702], ["C", "2i", 0.2916, 0.2038, 0.958], ["C", "2i", 0.3818, 0.2518, 0.5852], ["H", "2i", 0.0799, 0.7888, 0.1004], ["H", "2i", 0.1431, 0.6509, 0.6254], ["H", "2i", 0.1519, 0.8771, 0.7879], ["H", "2i", 0.1782, 0.1457, 0.4468], ["H", "2i", 0.2186, 0.054, 0.9749], ["H", "2i", 0.2341, 0.5026, 0.1872], ["H", "2i", 0.2473, 0.1755, 0.6922], ["H", "2i", 0.3058, 0.5878, 0.8754], ["H", "2i", 0.3292, 0.3112, 0.0026], ["H", "2i", 0.3391, 0.4437, 0.6866], ["H", "2i", 0.3467, 0.087, 0.5712], ["H", "2i", 0.4434, 0.6918, 0.4323], ["H", "2i", 0.4478, 0.7346, 0.3073], ["H", "2i", 0.4534, 0.1864, 0.9298], ["O", "2i", 0.15, 0.9156, 0.2954], ["O", "2i", 0.4381, 0.2364, 0.2867], ["N", "2i", 0.3805, 0.2877, 0.6719]]}}, "values": {"formation_energy_eV_per_atom": -0.237, "energy_above_hull_meV_per_atom": 140, "cohesive_energy_eV_per_atom": 4.69, "band_gap_eV": 2.79, "gap_is_direct": false, "least_direct_gap_eV": 2.93, "density_g_per_cm3": 1.34, "volume_Å3_per_atom": 8.26, "magnetic_order": "none", "covalent_groups_of_non_metals_per_formula_unit": {"C6H7O2": 2, "C8H14N2": 1}, "dimensions_of_bonding": 0, "is_polar": false, "nearest_neighbours_Å": {"H–N": 1.04, "C–H": 1.08, "C–O": 1.26, "C–C": 1.34}, "neighbours": {"C1, C2, C3, C4, C5 and C6": "1 H at 1.08 to 1.09 Å and 2 C at 1.34 to 1.48 Å (C–C–C 121 to 125°)", "C7": "3 C (2 at 1.40 and 1 at 1.50 Å)", "C8": "2 O at 1.26 and 1.28 Å (123° apart) and 1 C at 1.48 Å", "C9": "3 H (1 at 1.09 and 2 at 1.10 Å) and 1 C at 1.48 Å", "C10": "2 H at 1.09 Å (107° apart), 1 N at 1.48 Å and 1 C at 1.50 Å (N–C–C 115°)", "H1, H2, H3, H4, H5, H6, H8, H9, H11, H12 and H14": "1 C at 1.08 to 1.10 Å", "H7": "1 N at 1.04 Å, facing 1 O at 1.78 Å (N–H···O 161°)", "H10 and H13": "1 N at 1.04 to 1.05 Å, facing 1 O at 1.70 to 1.71 Å (N–H···O 167 to 177°)", "O1 and O2": "1 C at 1.26 to 1.28 Å", "N": "3 H (2 at 1.04 and 1 at 1.05 Å) and 1 C at 1.48 Å"}, "lowest_mixture_of_other_formulas": [{"formula": "CH4", "space_group": "I-43m", "share_of_atoms": 0.324, "formation_energy_eV_per_atom": -0.258, "structure_is_from": "the Materials Project"}, {"formula": "C", "share_of_atoms": 0.306}, {"formula": "NH3·H2O", "space_group": "Pbca", "share_of_atoms": 0.259, "formation_energy_eV_per_atom": -0.675}, {"formula": "H2O", "space_group": "R-3", "share_of_atoms": 0.111, "formation_energy_eV_per_atom": -1.067, "structure_is_from": "the Materials Project"}], "energy_above_that_mixture_meV_per_atom": 140}, "measured": ["The calculation began from the structure of COD 4115836 (Nagahama and Matsumoto, Journal of the American Chemical Society, 2001, doi:10.1021/ja011575e)."], "notes_on_the_results": {"notes": ["DFT reaches this structure both by itself and after a learned potential has taken the relaxation's first steps. No distortion of lower symmetry was looked for, except any that an order of spins or orbitals brings, so the crystal may be unstable against one.", "Its volume ends 7% smaller than in the measured structure from which it began. The calculation leaves out thermal and zero-point expansion.", "The strongest bonds, judged by their lengths, form separate C₈H₁₄N₂ and C₆H₇O₂ groups, and the shortest contact between those is H–O at 1.70 Å. Between atoms other than H it is O–N at 2.73 Å.", "No moments survive from a start with parallel spins.", "The band gap is indirect, from the zone-boundary point k = (0.5, −0.5, 0.5) to the zone-boundary point k = (0, 0.5, −0.5). The least direct gap lies at the zone-boundary point k = (0.5, −0.5, 0.5). Here k is in the reciprocal axes of the conventional cell."]}, "run_times": {"relaxation_and_ground_state": ["The learned potential PET-MAD, first guess at the structure, which DFT may not use (54 atoms): 57 s on 4 vCPUs (AMD EPYC).", "r²SCAN+rVV10 single point, 2 runs (54 atoms, 24 k-points, spin-polarised): 8 to 12 s each on 16 vCPUs (AMD EPYC).", "r²SCAN+rVV10 relaxation, 3 runs (54 atoms): from 20 s (96 k-points, 2 steps) to 30 s (24 k-points, 15 steps) on 16 vCPUs, summing to 72 s.", "r²SCAN+rVV10 single point with band energies, 2 runs (54 atoms, 24 k-points): 11 s (bands at 14 k-points) and 13 s (bands at 68 k-points) on 16 vCPUs (AMD EPYC).", "Together these used 35 vCPU-minutes."]}}